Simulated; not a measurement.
{"formula": "Hf4Mn2In5", "space_group": "P2/m", "property": "magnetic ordering temperature, exchange couplings and magnons", "method": {"name": "r²SCAN linear response, with a classical Monte Carlo", "program": "The DFT code and UppASD 6.0.2"}, "notes": ["The spins are turned slightly, with all the electrons free to relax, and the energy is mapped on E = −Σ J e·e over pairs of unit vectors, so a positive J favours parallel spins.", "The Curie–Weiss temperature is much rougher than an ordering temperature, and can have the wrong sign where couplings compete.", "A coupling's neighbours are the number of such pairs that an atom of its first site has, on average.", "An element's sites are numbered as they come in the structure.", "The values leave out spin–orbit coupling.", "The remaining notes are on the crystal's structure and ground state.", "r²SCAN can give a metal moments that are too large, or that the real one lacks, and can choose the wrong order."], "caution": "Some of these results are doubtful; see the notes after them.", "structure": {"cell": {"a": 7.584, "b": 3.267, "c": 9.178, "beta": 94.71}, "sites": [["Hf", "2m", 0.2877, 0, 0.5664], ["Hf", "2m", 0.312, 0, 0.1472], ["Mn", "2n", 0.426, 0.5, 0.3696], ["In", "1b", 0, 0.5, 0], ["In", "2n", 0.0452, 0.5, 0.3322], ["In", "2n", 0.3469, 0.5, 0.8595]], "relaxed_in": "r²SCAN", "starting_structure": "a calculated one, made by putting other elements into a structure from the Materials Project or the Crystallography Open Database and relaxing it with the learned potential PET-OMat"}, "values": {"curie_temperature_K": 273, "mean_field_temperature_K": 1060, "curie_weiss_temperature_K": 1060, "model_keeps_the_order": true, "magnon_bandwidth_meV": 495, "mean_spins_with_what_they_induce_μB": {"Mn": 2.23}, "chief_couplings": [{"pair": "Mn–Mn", "distance_Å": 2.56, "neighbours": 1, "J_meV": 223.3}, {"pair": "Mn–Mn", "distance_Å": 3.27, "neighbours": 2, "J_meV": 13.9}, {"pair": "Mn–Mn", "distance_Å": 4.15, "neighbours": 2, "J_meV": -5.8}, {"pair": "Mn–Mn", "distance_Å": 6.53, "neighbours": 2, "J_meV": 11.7}, {"pair": "Mn–Mn", "distance_Å": 6.97, "neighbours": 1, "J_meV": 8.5}, {"pair": "Mn–Mn", "distance_Å": 7.02, "neighbours": 2, "J_meV": -4.9}, {"pair": "Mn–Mn", "distance_Å": 9.55, "neighbours": 2, "J_meV": 1.5}, {"pair": "Mn–Mn", "distance_Å": 9.55, "neighbours": 2, "J_meV": -0.9}]}, "ground_state": {"method": "r²SCAN", "program": "dft", "energy_above_hull_meV_per_atom": 30, "magnetic_order": "ferromagnetic"}, "notes_on_the_results": {"notes": ["In this calculation it is a metal. The moments on Hf1 (0.28 μB) and Hf2 (0.23 μB) count as induced, and not as spins. Induced moments are by Hirshfeld's partitioning.", "All of one atom's couplings add up to: Mn +273 meV. The model fades them out between 12 and 24 Å, and each sum is of the faded ones, though the chief couplings are given whole.", "In the model this order is stable against every small turn, so no spiral, canting or other order lies lower.", "The magnons are from linear spin-wave theory without anisotropy, and the stiffness D of ħω = Dq² is 284 meV Å², the geometric mean of three principal values that run from 83 to 550. That is an exchange stiffness A of 2.2 pJ/m. But the long waves depend too much on distant couplings for that to be given as a value. The higher magnons would be broadened by the electrons' spin flips.", "The response is on a k-mesh of 400 points, with a smearing of 0.1 eV.", "A metal's distant couplings converge slowly. In our test on 142 metals of up to 16 atoms, by the force theorem, a k-mesh 1.5 times as fine, with the couplings faded out by 36 Å, changed the mean-field temperature by a median 1%. It changed those stiffnesses and magnon speeds that we would give as values by a median 3%, and one in ten by over 14%, and it reversed the order's stability against small turns in 9 of the metals."]}, "run_times": {"this_property": ["r²SCAN single point (11 atoms, 72 k-points, spin-polarised, light settings): 20 s on 4 vCPUs (Intel Xeon).", "r²SCAN single point with exchange couplings (11 atoms, 400 k-points, spin-polarised): 15 min on 16 vCPUs (Intel Xeon).", "UppASD, classical Heisenberg Monte Carlo temperature scan with the model's ground state and spin waves (2 spins and 504 couplings per cell, supercells of some thousands of spins): 4.7 min on 2 vCPUs (AMD EPYC).", "Together these used 4.1 vCPU-hours."]}}